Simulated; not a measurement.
{"formula": "NpRh3", "space_group": "Pm-3m", "property": "a calculation that gave no result", "of": {"calculation": "the Raman spectrum"}, "method": {"name": "the Raman spectrum, for the crystal as relaxed in r²SCAN", "program": "dft"}, "notes": ["The remaining notes are on the crystal's structure and ground state.", "A partly filled 5f shell has several states in r²SCAN, and a calculation can end in one that is up to 0.1 eV per atom above the lowest, with another gap and another ranking of the magnetic orders. In our tests, r²SCAN's volumes for metals with moments on uranium, plutonium or americium ran from 6% too small to 15% too large.", "The ground state's moments on neptunium are the spins alone, without the orbital moments that spin–orbit coupling brings. The real moments on neptunium, and their order, may be quite different, and in many such metals they vanish.", "DFT can miss strong correlation in the 5f bands of neptunium, so the real states at the Fermi level may be quite different.", "r²SCAN can give a metal moments that are too large, or that the real one lacks, and can choose the wrong order."], "caution": "The crystal's structure or ground state is in some doubt; see the notes after the results.", "structure": {"cell": {"a": 4.02}, "sites": [["Np", "1a", 0, 0, 0], ["Rh", "3c", 0, 0.5, 0.5]], "relaxed_in": "r²SCAN", "starting_structure": "a measured one from the Crystallography Open Database"}, "ground_state": {"method": "r²SCAN", "program": "dft", "energy_above_hull_meV_per_atom": 0, "magnetic_order": "antiferromagnetic"}, "notes_on_the_results": {"notes": ["The electrons changed their state as the atoms were moved, so the forces give no frequencies.", "The remaining notes are on the crystal's structure and ground state.", "In its magnetic order, a distortion strains the crystal by up to 0.3%, which is averaged out in the structure that is given."]}, "run_times": {"this_calculation": ["r²SCAN finite-difference Γ-point phonons with their ground state, with its SCF unconverged (8 atoms, 648 k-points, spin-polarised): 7.9 min on 16 vCPUs (AMD EPYC).", "r²SCAN finite-difference Γ-point phonons with their ground state, stopped by an error (8 atoms, 648 k-points, spin-polarised): 3.5 h on 16 vCPUs (Intel Xeon).", "Together these used 59 vCPU-hours."]}}